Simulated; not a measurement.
{"formula": "TiMo3Fe8", "space_group": "P3m1", "property": "magnetocrystalline anisotropy and orbital moments", "method": {"name": "r²SCAN with spin–orbit coupling, in the projected form, by second variation, summed by tetrahedra, without the spins' canting", "program": "dft", "known_error": "On 20 ferromagnetic metals in our tests, given their measured structures and orders, it had the measured easy direction for 16 and the anisotropy constant within a factor of two for 10, but another order can reverse its sign. r²SCAN has no unique form for spins that can tilt. On 60 random magnets with small cells, in the DFT code but with smearing, older PAW data and coarser k-meshes, the spin–orbit part in its multicollinear form, which we trust less, differed from the projected form's by a median of 21%, and had the other sign for 6."}, "notes": ["The anisotropy field is 2K/M, the magnetic hardness is √(K/μ₀M²), and the bound on the energy product is for a coercivity as large as that field.", "The anisotropy is for 0 K, and includes the dipolar energy. We haven't tested the orbital moments against measurements.", "An element's sites are numbered as they come in the structure.", "The remaining notes are on the crystal's structure and ground state.", "r²SCAN puts the magnetic metals Cr, Fe and Co too low in energy beside many of their compounds, so one that has been made can seem unstable, most of all where that element is among its competing phases.", "r²SCAN can give a metal moments that are too large, or that the real one lacks, and can choose the wrong order."], "values": {"anisotropy_constant_MJ_per_m3": 0.1, "anisotropy_energy_meV_per_magnetic_atom": 0.012, "easy_axis": "c", "direction_is_clear_of_the_k_point_error": true, "anisotropy_field_T": 0.17, "magnetic_hardness_parameter": 0.24, "bound_on_the_energy_product_kJ_per_m3": 180, "spin_magnetisation_T": 1.51, "orbital_moments_μB": {"spins along c": {"Ti": -0.005, "Mo1": -0.012, "Mo2": -0.013, "Mo3": -0.039, "Fe1": 0.048, "Fe2": 0.039, "Fe3": 0.038, "Fe4": 0.042}, "spins along a": {"Ti": -0.013, "Mo1": -0.027, "Mo2": -0.017, "Mo3": -0.03, "Fe1": 0.041, "Fe2": 0.039, "Fe3": 0.043, "Fe4": 0.042}}}, "structure": {"cell": {"a": 4.811, "c": 7.844}, "sites": [["Ti", "1a", 0, 0, 0], ["Mo", "1a", 0, 0, 0.3853], ["Mo", "1b", "1/3", "2/3", 0.4996], ["Mo", "1b", "1/3", "2/3", 0.8751], ["Fe", "1c", "2/3", "1/3", 0.4385], ["Fe", "1c", "2/3", "1/3", 0.9383], ["Fe", "3d", 0.4974, 0.5026, 0.1892], ["Fe", "3d", 0.8359, 0.1641, 0.6894]], "relaxed_in": "r²SCAN", "starting_structure": "a calculated one from the Alexandria database"}, "ground_state": {"method": "r²SCAN", "program": "dft", "energy_above_hull_meV_per_atom": 130, "magnetic_order": "ferromagnetic"}, "notes_on_the_results": {"notes": ["Spin–orbit coupling is added to the collinear state by second variation. In r²SCAN the spin moments within atomic spheres are Ti −0.50, Mo1 0.10, Mo2 0.19, Mo3 0.35, Fe1 2.74, Fe2 2.64, Fe3 2.64, Fe4 2.69 μB. The magnetic atoms are taken to be those of Fe1, Fe2, Fe3 and Fe4.", "The easy axis is c. Spins at right angles to it, along a, cost 0.0124 meV per magnetic atom more, so K = 0.101 MJ/m³, to within about 0.039 from the k-points and how they are summed.", "In meV per magnetic atom, the energy along a less that along c is made of +0.0072 from spin–orbit coupling in second variation with smearing, +0.0055 from removing the smearing and −0.0003 from the dipolar fields between the atoms (without a sample's shape). Half the change in each element's spin–orbit energy is Ti +0.0043, Mo −0.0113, Fe +0.0163. That splits what two elements cause together equally between them, and would add up to the first part if second order were exact. The shares leave out what removing the smearing adds, so they are at best a rough guide to which element causes the anisotropy.", "Orbital moments are means over a site's atoms, projected on orthogonalised (Löwdin) atomic orbitals, in second variation, and positive where parallel to the atom's spin.", "The dipolar part is summed over the spin density of the run without spin–orbit coupling. It leaves out each atom's field on itself, taking an atom to be all the points that lie nearest to it. With touching spheres as the atoms, it would be −0.0002 meV per magnetic atom, in place of −0.0003.", "In its projected form, r²SCAN sees the spin density only along the direction that is being tested, so a tilt of the spins away from that direction has no exchange field. Symmetry lets the spins cant when they lie along some of these directions. The projected form leaves out the energy of that canting, which can exceed the whole anisotropy, and reverse its sign.", "The finest k-mesh has 2,304 points. The directions' energies are summed on it by tetrahedra, which have no smearing but converge more slowly with the k-mesh. The density, the spin and orbital moments and the elements' shares have a Gaussian smearing of 0.1 eV. The PAW data and the cutoff, of 561 eV, are the defaults of the DFT code."]}, "run_times": {"this_property": ["r²SCAN single point (12 atoms, 288 k-points, spin-polarised): 91 s on 4 vCPUs (Intel Xeon).", "NumPy and SciPy, dipolar sum over the spin density: 12 s on 4 vCPUs (Intel Xeon).", "r²SCAN single point with force-theorem magnetic anisotropy, continued from the converged state (12 atoms, 288 k-points, 2,304-point k-mesh for the non-self-consistent bands, spin-polarised): 17 min on 4 vCPUs (Intel Xeon).", "Together these used 75 vCPU-minutes."]}}